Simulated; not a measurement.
{"formula": "Ag2TeO4", "space_group": "Fddd", "property": "band gap", "method": {"name": "HSE06, without phonons or spin–orbit coupling, but for the values that name the coupling", "program": "dft", "known_error": "In our tests on 80 compounds of Cu or Ag, HSE06 missed the measured gap by 0.35 eV on average, and was usually too narrow."}, "notes": ["HSE06's band edges were sought on its k-mesh, at points where the ground state's bands lie at or near their edges, and where its own levels pointed to a narrower gap. So a place that symmetry doesn't fix is usually taken from those bands, and is only rough.", "The change that spin–orbit coupling makes to the gap is from HSE06 made self-consistent with it.", "Coordinates of k are in the reciprocal axes of the conventional cell.", "The remaining notes are on the crystal's structure and ground state.", "A real form can lie above another if it is made at high pressure or temperature. DFT can also misrank two forms, as r²SCAN puts rutile above anatase, and hcp Co above bcc.", "r²SCAN puts Cu's and Ag's filled d levels too high, so such a compound's gap is typically 0.8 to 1.5 eV too narrow, and can close."], "values": {"band_gap_eV": 1.09, "gap_type": "indirect, but nearly direct", "valence_top_at": "near k = (0.45, 0.08, 0.47)", "conduction_bottom_at": "Γ", "least_direct_gap_eV": 1.12, "least_direct_gap_at": "Γ", "band_gap_with_spin_orbit_eV": 1.07, "gap_type_with_spin_orbit": "indirect", "least_direct_gap_with_spin_orbit_eV": 1.1}, "structure": {"origin_choice": 2, "cell": {"a": 6.518, "b": 10.221, "c": 12.961}, "sites": [["Ag", "16f", 0.125, 0.4706, 0.125], ["Te", "8a", 0.125, 0.125, 0.125], ["O", "32h", 0.0336, 0.2655, 0.4538]], "relaxed_in": "r²SCAN", "starting_structure": "a calculated one from the Alexandria database"}, "ground_state": {"method": "r²SCAN", "program": "dft", "energy_above_hull_meV_per_atom": 120, "band_gap_eV": 0.0, "band_gap_with_spin_orbit_eV": 0.0, "magnetic_order": "none"}, "notes_on_the_results": {"notes": ["The structure was relaxed as a metal's, since r²SCAN leaves it no gap.", "The remaining notes are on the crystal's structure and ground state.", "The crystal lies 120 meV per atom above another structure of this formula, one from the Materials Project in space group C2/c.", "Spin–orbit coupling takes the ground state's density of states at the Fermi level from 0.04 to 0.07 per eV per atom."]}, "run_times": {"this_property": ["HSE06 single point with band energies, 2 runs (14 atoms, bands at 6 k-points): 34 s (63 k-points) and 52 s (105 k-points) on 16 vCPUs (Intel Xeon).", "HSE06+SOC single point with band energies (14 atoms, 63 k-points, bands at 1 k-point): 74 s on 32 vCPUs (AMD EPYC).", "Together these used 62 vCPU-minutes."]}}